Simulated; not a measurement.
{"material": "A free film of polar orthorhombic (Pca2₁) Hf0.5Zr0.5O2 with (110) faces, 8 layers of cations thick, at its crystal's own lattice, with 1 × (3 O replaced by 2 N) on each face of the cell", "series": ["A free film of polar orthorhombic (Pca2₁) Hf0.5Zr0.5O2 with (110) faces, 8 layers of cations thick, at its crystal's own lattice, with both faces ended alike. What changes is the ending.", "A free film of a compound in the phase polar orthorhombic (Pca2₁) with (110) faces, 8 layers of cations thick, at its crystal's own lattice, with 1 × (3 O replaced by 2 N) on each face of the cell. What changes is the compound.", "A free film of Hf0.5Zr0.5O2 with faces that come from the fluorite cube's {110}, 8 layers of cations thick, at its crystal's own lattice, with 1 × (3 O replaced by 2 N) on each face of the cell. What changes is the phase and its face."], "method": "Plane-wave PAW DFT in VASP 6.6.1, with static nuclei and a 600 eV cutoff, on a neutral periodic film of Zr8Hf8O26N4 with 14 Å of vacuum and a dipole correction. It was cut from the crystal's r²SCAN+rVV10 structure (indexed on a cell of 5.249, 5.038 and 5.061 Å at 90.0°, 90.0° and 90.0°), with a face of 5.061 × 7.274 Å at 90.0°. Hf and Zr fill alternate planes, which cross the film. Energies are on a 2×1 k-mesh that is shifted off Γ. Levels are on a 2×2 one with Γ, which can miss a band's edge, and so are HSE06's energies, as differences from r²SCAN+rVV10's. One-shot HSE06 is HSE06's energy and levels on r²SCAN+rVV10's orbitals, without self-consistency. There is no vibrational energy, substrate or electrode. The learned potential PET-MAD, with an electrostatic term of ours, relaxed 628 arrangements of a face on 1 cut of the crystal, with the inside held, and then 43 whole films. It also relaxed 1 start made from the forms that like films take at another thickness or strain, in a smaller cell or in a like compound, or from its own with Hf and Zr exchanged. With steps from PET-MAD, r²SCAN+rVV10 relaxed 5 structures, and this is the lowest that keeps the phase. The others ended +0.01, +0.07, +0.12 and +0.24 eV from it. No larger cell was searched, and no other phase unless this film or a like one fell into it. Every atom was free, with no symmetry. The other functionals' values are single points on that structure and on its crystal's. By our own marks, a film keeps its phase if at most a twentieth of its middle layers' bonds break, as few are new, and as vectors they lie within 0.35 Å of the crystal's on average. A bond that moves by over 1.2 Å counts as broken.", "known_errors": ["We have no measured energy for this sort of ending.", "The crystals' ionisation energies in HSE06, one-shot or self-consistent, against 9 from photoemission on oxides and GaN: 7% off on average (our mark is 10%), and 3 are too large in size; the changes between them are 71% off (mark 50%), and 24 of 27 go the right way. This missed our marks.", "A search with twice the effort, from another seed, found a lower form, by over 0.02 J/m², in 3 of 34 films with an ending or moved ions that keep their phase. The largest gain was 0.09 J/m², or 8% of their mean surface energy.", "The records give the forms so found, but a film with no such start may have missed as much.", "In PBEsol, Quantum ESPRESSO's energies for each area differ from VASP's by 1.1% on average, in 82 of our bare films.", "On average over the 306 of our bare Hf0.5Zr0.5O2 films that had both, one-shot HSE06 differs from self-consistent HSE06 by 0.2% in the energy for each area, +0.05 eV (+0.6%) in the ionisation energy and +0.13 eV (+2.4%) in the gap."], "thickness_at_the_crystal's_density_nm": 1.45, "r²SCAN+rVV10_phase": "Of the 78 bonds that its middle has as cut, it has broken 0, and it has made 1 new. As vectors they lie 0.19 Å from the crystal's. The coordination there is 6.7. So it keeps its phase.", "energies": {"about": "The film's energy over that of its crystal and the gases, for the area of its two faces, so it's their mean. The cell takes up 4 NH3 and gives off 6 H2O, as free molecules at 0 K.", "surface_energy_J_per_m2": {"r²SCAN+rVV10": 3.973, "r²SCAN": 3.683, "PBEsol": 3.365, "LDA": 3.757, "one-shot HSE06": 3.36, "HSE06": 3.356, "spread_as_percent_of_the_main_value": 16}, "the_compound's_usual_phase": "monoclinic (P2₁/c)", "the_film's_energy_over_that_phase's_crystal_and_the_gases_meV_per_cation": {"r²SCAN+rVV10": 1180.3, "r²SCAN": 1113.2, "PBEsol": 1022.4, "LDA": 1122.9, "one-shot HSE06": 1031.9, "HSE06": 1031.0}, "its_own_crystal's_part_of_that_meV_per_cation": {"r²SCAN+rVV10": 39.3, "r²SCAN": 55.3, "PBEsol": 55.8, "LDA": 43.9, "one-shot HSE06": 66.7, "HSE06": 67.1}, "coverage": "2.72 × (3 O replaced by 2 N) per nm²", "energy_of_the_change_from_the_bare_film_eV": {"for": "each (3 O replaced by 2 N)", "r²SCAN+rVV10": 4.618, "r²SCAN": 4.505, "PBEsol": 4.077, "LDA": 4.533, "one-shot HSE06": 4.062, "HSE06": 4.059, "methods_agree_on_the_sign": "yes"}}, "r²SCAN+rVV10_stress": {"about": "The film's stress beyond its crystal's, as the mean of its two faces. It's positive where a face would shrink, and x is along the cell's first axis.", "surface_stress_N_per_m": {"xx": -3.33, "yy": 3.2, "xy": 0.28}}, "r²SCAN+rVV10_polarisation": {"cations'_mean_shift_against_the_anions_along_x_y_and_the_normal_A": {"in_the_crystal": [-0.289, 0.0, 0.0], "in_the_film's_middle": [-0.229, -0.003, 0.005]}, "about_that_shift": "The film's is the crystal's, plus the mean change in each middle cation's offset from the centre of the 8 anions that are its nearest in the unstrained crystal.", "that_shift_in_the_middle_along_the_crystal's_as_percent_of_it": 79}, "levels_eV": {"the_top's_vacuum_over_the_bottom's": {"r²SCAN+rVV10": 0.35, "r²SCAN": 0.35, "PBEsol": 0.3, "LDA": 0.29, "HSE06": 0.37}, "about_the_edges": "Against the vacuum beside each face. The film's own edges are its last filled and first empty levels, wherever in the film they lie. The crystal's edges are those of the bulk, placed by the mean potential at the middle layers' cations, so they leave out surface states and confinement.", "the_film's_own_edges": {"r²SCAN+rVV10": {"top": {"ionisation_energy": 5.37, "electron_affinity": 1.9}, "bottom": {"ionisation_energy": 5.03, "electron_affinity": 1.56}, "gap": 3.47}, "one-shot HSE06": {"top": {"ionisation_energy": 5.94, "electron_affinity": 1.5}, "bottom": {"ionisation_energy": 5.59, "electron_affinity": 1.16}, "gap": 4.43}, "HSE06": {"top": {"ionisation_energy": 5.84, "electron_affinity": 1.5}, "bottom": {"ionisation_energy": 5.46, "electron_affinity": 1.13}, "gap": 4.33}}, "the_crystal's_edges": {"r²SCAN+rVV10": {"top": {"ionisation_energy": 6.02, "electron_affinity": 1.43}, "bottom": {"ionisation_energy": 5.67, "electron_affinity": 1.08}, "gap": 4.58}, "one-shot HSE06": {"top": {"ionisation_energy": 6.77, "electron_affinity": 0.94}, "bottom": {"ionisation_energy": 6.42, "electron_affinity": 0.59}, "gap": 5.83}, "HSE06": {"top": {"ionisation_energy": 6.66, "electron_affinity": 0.93}, "bottom": {"ionisation_energy": 6.28, "electron_affinity": 0.56}, "gap": 5.73}}, "change_in_the_crystal's_ionisation_energy_from_the_bare_film_as_the_faces'_mean": {"r²SCAN+rVV10": -0.32, "one-shot HSE06": -0.31, "HSE06": -0.36, "methods_agree_on_the_sign": "yes"}}, "r²SCAN+rVV10_structure": {"about": "Coordinations are Hoppe's effective ones, with their weighted bond lengths. An anion's charge is Bader's, with its hydrogens'. A face's anions are those down to 1.2 Å under its outer layer of cations.", "space_group_within_0.05_A": "P1", "its_cut_leaves_two_like_faces": true, "the_crystal": {"coordination": 6.8, "bond_A": 2.139, "bader_charge_e": 2.67, "anions": ["4 O on 3 cations at 2.11 Å, -1.33 e", "4 O on 4 cations at 2.18 Å, -1.34 e"]}, "layers_of_cations_from_the_top": {"coordination": [4.9, 6.1, 6.8, 6.6, 6.6, 6.7, 5.9, 4.7], "bond_A": [2.069, 2.142, 2.15, 2.13, 2.133, 2.152, 2.143, 2.05], "bader_charge_e": [2.46, 2.57, 2.66, 2.67, 2.67, 2.64, 2.58, 2.44]}, "spacings_between_them_A": [1.343, 2.105, 1.598, 2.045, 1.623, 2.032, 1.43], "their_changes_from_the_crystal's_percent": [-14.8, 2.3, 1.3, -0.7, 3.0, -1.3, -9.3], "each_face's_anions_and_any_foreign_ones_inside": {"top": ["1 N on 3 cations at 2.14 Å, -1.77 e", "3 O on 3 cations at 2.11 Å, -1.32 e"], "bottom": ["4 O on 3 cations at 2.14 Å, -1.34 e"], "inside": ["3 N on 4 cations at 2.16 Å, -1.67 e"]}, "cell_A": [[5.061, 0.0, 0.0], [0.0, 7.274, 0.0], [0.0, 0.0, 27.2]], "fractional_positions": {"O": "0.4535 0.5233 0.7418; 0.9376 0.5125 0.7403; 0.0506 0.8074 0.6964; 0.4790 0.3138 0.6625; 0.5398 0.7099 0.6614; 0.0705 0.5920 0.6122; 0.5084 0.0122 0.6103; 0.0047 0.9788 0.6028; 0.6009 0.4906 0.5779; 0.1096 0.2798 0.5608; 0.4952 0.7852 0.5337; 0.6068 0.1633 0.5298; 0.9942 0.7579 0.5288; 0.4975 0.4901 0.4760; 0.1066 0.0783 0.4756; 0.9964 0.4632 0.4715; 0.6100 0.9684 0.4433; 0.0962 0.7549 0.4261; 0.5216 0.2753 0.4004; 0.0203 0.2339 0.3984; 0.5620 0.6628 0.3908; 0.4760 0.0254 0.3318; 0.5703 0.4181 0.2990; 0.4530 0.7410 0.2725; 0.0606 0.2202 0.2682; 0.9729 0.7267 0.2582", "N": "0.5406 0.0241 0.7319; 0.9879 0.2514 0.6731; 0.0381 0.5104 0.3403; 0.9727 0.9454 0.3402", "Zr": "0.6916 0.7532 0.7277; 0.2581 0.0318 0.6705; 0.7616 0.2452 0.6028; 0.2469 0.5277 0.5386; 0.7466 0.7204 0.4663; 0.2566 0.9995 0.4019; 0.7852 0.2267 0.3370; 0.2086 0.4966 0.2754", "Hf": "0.6915 0.2915 0.7238; 0.1950 0.5209 0.6822; 0.7446 0.7568 0.5951; 0.2516 0.0146 0.5418; 0.7529 0.2331 0.4638; 0.2438 0.4904 0.4087; 0.7362 0.7127 0.3242; 0.1935 0.9559 0.2807"}}, "run_times": ["a crystal's r²SCAN+rVV10 relaxation in VASP, with steps from PET-MAD, 6 runs (12 to 24 atoms): 219 to 776 s each on 16 vCPUs (AMD EPYC, Intel Xeon).", "a search of the faces with the learned potential PET-MAD, 5 runs (46 to 48 atoms): 135 to 323 s each on 16 vCPUs (AMD EPYC, Intel Xeon).", "a film's r²SCAN+rVV10 relaxation in VASP, with steps from PET-MAD, 6 runs (46 to 48 atoms): 330 to 499 s each on 16 vCPUs (AMD EPYC).", "relaxations with the learned potential PET-MAD, 5 runs (46 to 48 atoms): 28 to 72 s each on 8 vCPUs (AMD EPYC, Intel Xeon).", "a film's single points in VASP, in r²SCAN+rVV10, r²SCAN, PBEsol and the LDA, with Bader's charges by critic2, 2 runs (46 to 48 atoms): 600 to 606 s each on 16 vCPUs (AMD EPYC, Intel Xeon).", "a film's one-shot HSE06 single point in VASP, after one in r²SCAN+rVV10, 2 runs (46 to 48 atoms): 728 to 967 s each on 16 vCPUs (AMD EPYC).", "a film's HSE06 single point in VASP, after one in r²SCAN+rVV10, 2 runs (46 to 48 atoms): 4,729 to 5,887 s each on 32 vCPUs (AMD EPYC).", "a crystal's single points in VASP, in r²SCAN+rVV10, r²SCAN, PBEsol and the LDA, with Bader's charges by critic2 (12 atoms): 133 s on 8 vCPUs (AMD EPYC).", "a crystal's one-shot HSE06 single point in VASP, after one in r²SCAN+rVV10, 3 runs (12 atoms): 177 to 210 s each on 8 vCPUs (AMD EPYC).", "a crystal's HSE06 single point in VASP, after one in r²SCAN+rVV10, 3 runs (12 atoms): 884 to 1,308 s each on 32 vCPUs (AMD EPYC).", "a crystal's single points in VASP, in r²SCAN+rVV10, r²SCAN, PBEsol and the LDA, with Bader's charges by critic2, 2 runs (12 atoms): 215 to 322 s each on 16 vCPUs (AMD EPYC).", "a molecule's r²SCAN+rVV10 relaxation in VASP, and its single points in the other functionals, 2 runs (3 to 4 atoms): 344 to 457 s each on 16 vCPUs (AMD EPYC, Intel Xeon)."]}